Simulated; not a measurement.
{"formula": "Rb2AgU3S8", "space_group": "Cm", "property": "band gap", "method": {"name": "HSE06, without phonons or spin–orbit coupling", "program": "dft", "known_error": "We have no test on such magnets, and in our tests on four magnetic dioxides of actinides HSE06 missed the measured gap by 0.3 eV on average."}, "notes": ["HSE06 with spin–orbit coupling isn't set up here for magnets.", "Spin–orbit coupling, which is left out, splits a partly filled f shell, and may change this gap markedly.", "Coordinates of k are in the reciprocal axes of the conventional cell.", "The remaining notes are on the crystal's structure and ground state.", "A partly filled 5f shell has several states in r²SCAN, and a calculation can end in one that is up to 0.1 eV per atom above the lowest, with another gap and another ranking of the magnetic orders. An order of the 5f electrons can distort a crystal far more here than it really does: in our tests it strained a cubic one by 3.5%.", "The ground state's moments on uranium are the spins alone, without the orbital moments that spin–orbit coupling brings. The real moments on uranium, and their order, may be quite different, or they may vanish.", "r²SCAN puts the filled 5f levels of uranium too high and the empty ones too low, so the real gap may be much wider than r²SCAN's.", "r²SCAN+rVV10 can choose the wrong magnetic order, or give one to a crystal that really has none."], "caution": "The crystal's structure or ground state is in some doubt; see the notes after the results.", "structure": {"cell": {"a": 13.798, "b": 7.918, "c": 8.101, "beta": 106.01}, "sites": [["Rb", "2a", 0, 0, 0], ["Rb", "2a", 0.3393, 0, 0.009], ["Ag", "2a", 0.4478, 0, 0.5295], ["U", "2a", 0.9171, 0, 0.4904], ["U", "4b", 0.1691, 0.2523, 0.4979], ["S", "2a", 0.113, 0, 0.6843], ["S", "2a", 0.211, 0, 0.3131], ["S", "2a", 0.6368, 0, 0.6961], ["S", "2a", 0.7231, 0, 0.3079], ["S", "4b", 0.3642, 0.2596, 0.6774], ["S", "4b", 0.4753, 0.2594, 0.3119]], "relaxed_in": "r²SCAN+rVV10", "starting_structure": "a calculated one from the Alexandria database"}, "values": {"band_gap_eV": 1.11, "gap_type": "direct", "valence_top_at": "zone-boundary point k = (1, 0, 0)", "conduction_bottom_at": "zone-boundary point k = (1, 0, 0)", "least_direct_gap_eV": 1.11, "band_gap_with_spin_orbit_eV": null}, "ground_state": {"method": "r²SCAN+rVV10", "program": "dft", "energy_above_hull_meV_per_atom": 61, "band_gap_eV": 0.14, "band_gap_with_spin_orbit_eV": 0.0, "magnetic_order": "ferromagnetic", "kind_of_order_is_decided_in_this_method": false}, "notes_on_the_results": {"notes": ["Both edges belong to the majority spin.", "The remaining notes are on the crystal's structure and ground state.", "The crystal's relaxation moved far from the starting structure.", "The crystal's relaxation began in space group R3m with 14 atoms in the primitive cell, and didn't keep that symmetry.", "The magnetic order is undecided, since an order that lay near or below parallel spins in rougher runs has no final run on this structure."]}, "run_times": {"this_property": ["HSE06 single point with band energies (14 atoms, 3×3×3 k-mesh, bands at 7 k-points, spin-polarised): 21 min on 16 vCPUs (Intel Xeon).", "HSE06 single point with band energies (14 atoms, 3×3×3 k-mesh, bands at 7 k-points, spin-polarised): 11 min on 32 vCPUs (Intel Xeon).", "PBEsol+U single point, 2 runs (14 atoms, 9 k-points, spin-polarised): 48 s to 3.1 min each on 4 vCPUs (Intel Xeon).", "PBEsol+U search for the lowest filling of the orbitals (14 atoms, 9 k-points, spin-polarised, light settings): 5.7 min on 4 vCPUs (Intel Xeon).", "Together these used 12 vCPU-hours."]}}